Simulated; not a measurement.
{"formula": "Ca2Pd5Zn2Ga", "space_group": "P4/mbm", "property": "plasma frequency and Fermi velocity", "method": {"name": "r²SCAN", "program": "The DFT code and BoltzTraP2 26.3.1", "known_error": "In our tests on 28 metals, its plasma frequencies missed the measured ones by 13% in the median and were mostly too high, most of all in the magnets Fe and FeSn, at 1.7 and 2.6 times the measured."}, "notes": ["BoltzTraP2 interpolated the bands from 2805 irreducible k-points. The sums over the Fermi surface are at 300 K, without spin–orbit coupling. The plasma frequency is Drude's, unscreened. All electrons are taken to have one mean free path λ, which isn't calculated. Correlations that make electrons heavier are left out."], "values": {"plasma_frequency_eV": 4.31, "rms_fermi_velocity_1e5_m_per_s": 6.47, "resistivity_times_mean_free_path_1e-16_ohm_m2": 18.1, "lowest_plasma_frequency_eV": 3.63, "highest_plasma_frequency_eV": 5.43, "resistivity_times_mean_free_path_along_best_axis_1e-16_ohm_m2": 12.5, "resistivity_times_mean_free_path_along_worst_axis_1e-16_ohm_m2": 23.4}, "structure": {"cell": {"a": 9.778, "c": 3.573}, "sites": [["Ca", "4g", 0.1737, 0.6737, 0], ["Pd", "2c", 0, 0.5, 0.5], ["Pd", "8j", 0.0639, 0.1981, 0.5], ["Zn", "4g", 0.3739, 0.8739, 0], ["Ga", "2a", 0, 0, 0]], "relaxed_in": "r²SCAN", "starting_structure": "a calculated one from the Alexandria database"}, "ground_state": {"method": "r²SCAN", "program": "dft", "energy_above_hull_meV_per_atom": 59, "magnetic_order": "none"}, "notes_on_the_results": {"notes": ["The plasma frequency is 3.63 eV in the ab plane and 5.43 along c, with a root mean square of 4.31. On their own k-mesh, these sums have 0.29 states per eV and atom at the Fermi level.", "The resistivity times λ is 23.4 × 10⁻¹⁶ Ω m² in the ab plane and 12.5 along c, with a harmonic mean of 18.1."]}, "run_times": {"this_property": ["r²SCAN single point with band energies, 15 runs (20 atoms, 126 k-points): from 22 s (bands at 36 k-points) to 2.3 min (bands at 701 k-points) on 16 vCPUs, summing to 19 min.", "BoltzTraP2, band interpolation and Boltzmann transport, 6 runs (20 atoms): from 4 s (7 bands, 36 irreducible k-points) to 56 s (9 bands, 2,805 irreducible k-points) on 4 vCPUs, summing to 98 s.", "Together these used 5.1 vCPU-hours."]}}